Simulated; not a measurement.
{"formula": "C9H10AsNO4", "space_group": "P-1", "property": "electric field gradients and quadrupole couplings", "method": {"name": "r²SCAN+rVV10", "program": "dft", "known_error": "In our tests on 74 crystals, 83 quadrupole couplings of various elements lay typically 10% from the measured ones, and within 25% four times in five, though small ones can be far off."}, "notes": ["The gradients are for atoms at rest. Vzz is the tensor's principal value of largest size. A coupling is the size of eQVzz/h, for the isotope's tabulated quadrupole moment Q (Stone, IAEA, INDC(NDS)-0833, 2021). A site's number counts its element's sites in the structure's order.", "Our tests had no ²H, and no ¹⁴N in a molecule. Where water or a CH₃, NH₃ or NH₄ group turns, a measured coupling is an average, and can be far smaller.", "The remaining notes are on the crystal's structure and ground state.", "In a crystal of molecules, the gap in r²SCAN+rVV10 was typically 35 to 45% narrower than by G₀W₀ in our tests."], "caution": "Some of these results are doubtful; see the notes after them.", "values": {"sites": {"C1": {"Vzz_1e21_V_per_m2": -1.68, "asymmetry": 0.49}, "C2": {"Vzz_1e21_V_per_m2": -2.74, "asymmetry": 0.25}, "C3": {"Vzz_1e21_V_per_m2": 3.32, "asymmetry": 0.69}, "C4": {"Vzz_1e21_V_per_m2": 3.37, "asymmetry": 0.22}, "C5": {"Vzz_1e21_V_per_m2": 2.71, "asymmetry": 0.49}, "C6": {"Vzz_1e21_V_per_m2": 2.14, "asymmetry": 0.96}, "C7": {"Vzz_1e21_V_per_m2": 2.77, "asymmetry": 0.1}, "C8": {"Vzz_1e21_V_per_m2": 4.25, "asymmetry": 0.18}, "C9": {"Vzz_1e21_V_per_m2": 3.48, "asymmetry": 0.05}, "H1": {"Vzz_1e21_V_per_m2": 2.83, "asymmetry": 0.07, "isotope": "2H", "quadrupole_coupling_size_MHz": 0.195, "highest_NQR_line_MHz": 0.15}, "H2": {"Vzz_1e21_V_per_m2": 2.97, "asymmetry": 0.13, "isotope": "2H", "quadrupole_coupling_size_MHz": 0.205, "highest_NQR_line_MHz": 0.161}, "H3": {"Vzz_1e21_V_per_m2": 2.84, "asymmetry": 0.02, "isotope": "2H", "quadrupole_coupling_size_MHz": 0.196, "highest_NQR_line_MHz": 0.148}, "H4": {"Vzz_1e21_V_per_m2": 2.81, "asymmetry": 0.27, "isotope": "2H", "quadrupole_coupling_size_MHz": 0.194, "highest_NQR_line_MHz": 0.159}, "H5": {"Vzz_1e21_V_per_m2": 2.89, "asymmetry": 0.06, "isotope": "2H", "quadrupole_coupling_size_MHz": 0.2, "highest_NQR_line_MHz": 0.153}, "H6": {"Vzz_1e21_V_per_m2": 2.9, "asymmetry": 0.07, "isotope": "2H", "quadrupole_coupling_size_MHz": 0.2, "highest_NQR_line_MHz": 0.154}, "H7": {"Vzz_1e21_V_per_m2": 2.82, "asymmetry": 0.09, "isotope": "2H", "quadrupole_coupling_size_MHz": 0.195, "highest_NQR_line_MHz": 0.151}, "H8": {"Vzz_1e21_V_per_m2": 2.14, "asymmetry": 0.18, "isotope": "2H", "quadrupole_coupling_size_MHz": 0.148, "highest_NQR_line_MHz": 0.117}, "H9": {"Vzz_1e21_V_per_m2": 2.85, "asymmetry": 0.03, "isotope": "2H", "quadrupole_coupling_size_MHz": 0.197, "highest_NQR_line_MHz": 0.149}, "H10": {"Vzz_1e21_V_per_m2": 2.81, "asymmetry": 0.06, "isotope": "2H", "quadrupole_coupling_size_MHz": 0.194, "highest_NQR_line_MHz": 0.148}, "As": {"Vzz_1e21_V_per_m2": -9.15, "asymmetry": 0.8, "Vzz_axis": "at 48° to its shortest bond (to O)", "isotope": "75As", "quadrupole_coupling_size_MHz": 68.8, "highest_NQR_line_MHz": 37.9}, "O1": {"Vzz_1e21_V_per_m2": -14.4, "asymmetry": 0.42, "isotope": "17O", "quadrupole_coupling_size_MHz": 8.91, "highest_NQR_line_MHz": 2.59}, "O2": {"Vzz_1e21_V_per_m2": -12.6, "asymmetry": 0.9, "isotope": "17O", "quadrupole_coupling_size_MHz": 7.81, "highest_NQR_line_MHz": 2.1}, "O3": {"Vzz_1e21_V_per_m2": 12.8, "asymmetry": 0.93, "isotope": "17O", "quadrupole_coupling_size_MHz": 7.95, "highest_NQR_line_MHz": 2.13}, "O4": {"Vzz_1e21_V_per_m2": 13.0, "asymmetry": 0.22, "isotope": "17O", "quadrupole_coupling_size_MHz": 8.05, "highest_NQR_line_MHz": 2.39}, "N": {"Vzz_1e21_V_per_m2": -6.07, "asymmetry": 0.54, "isotope": "14N", "quadrupole_coupling_size_MHz": 3.0, "highest_NQR_line_MHz": 2.66}}}, "structure": {"cell": {"a": 7.976, "b": 8.021, "c": 8.256, "alpha": 96.97, "beta": 100.37, "gamma": 108.9}, "sites": [["C", "2i", 0.0108, 0.1678, 0.3573], ["C", "2i", 0.0293, 0.0011, 0.744], ["C", "2i", 0.0971, 0.8239, 0.0742], ["C", "2i", 0.1166, 0.794, 0.5648], ["C", "2i", 0.2029, 0.1302, 0.7648], ["C", "2i", 0.2727, 0.8397, 0.0318], ["C", "2i", 0.2878, 0.9235, 0.586], ["C", "2i", 0.2926, 0.709, 0.93], ["C", "2i", 0.3289, 0.0908, 0.6853], ["H", "2i", 0.0823, 0.6643, 0.4857], ["H", "2i", 0.1355, 0.4615, 0.1611], ["H", "2i", 0.1797, 0.585, 0.8735], ["H", "2i", 0.2323, 0.0685, 0.2255], ["H", "2i", 0.2359, 0.2615, 0.8391], ["H", "2i", 0.3866, 0.8916, 0.5259], ["H", "2i", 0.3871, 0.9629, 0.0894], ["H", "2i", 0.4122, 0.5676, 0.6213], ["H", "2i", 0.423, 0.7218, 0.9011], ["H", "2i", 0.461, 0.1948, 0.7016], ["As", "2i", 0.2345, 0.3604, 0.3872], ["O", "2i", 0.0457, 0.3064, 0.9849], ["O", "2i", 0.1993, 0.5231, 0.2788], ["O", "2i", 0.2856, 0.4698, 0.5905], ["O", "2i", 0.3956, 0.2912, 0.3336], ["N", "2i", 0.107, 0.9682, 0.1857]], "relaxed_in": "r²SCAN+rVV10", "starting_structure": "a measured one from the Crystallography Open Database"}, "ground_state": {"method": "r²SCAN+rVV10", "program": "dft", "energy_above_hull_meV_per_atom": 225, "magnetic_order": "none"}, "notes_on_the_results": {"notes": ["By Löwdin's projections, As's p orbital along the axis of Vzz holds 0.77 electrons, and the two across it 0.66 each on average. These counts move charge from anions to cations, so they compare only between sites with like neighbours, and to about 0.03 electron. In our tests an imbalance of under 0.2 electron followed the gradient poorly.", "Where the asymmetry is near 1, Vzz's sign and axis say little.", "The remaining notes are on the crystal's structure and ground state.", "Its volume ends 8% smaller than in the measured structure from which it began. The calculation leaves out thermal and zero-point expansion."]}, "run_times": {"this_property": ["r²SCAN+rVV10 single point with electric field gradients (50 atoms, 96 k-points): 20 s on 16 vCPUs (AMD EPYC).", "r²SCAN+rVV10 single point (50 atoms, 96 k-points): 37 s on 16 vCPUs (AMD EPYC).", "Together these used 15 vCPU-minutes."]}}